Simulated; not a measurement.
{"formula": "Tl2ZrW3O12", "space_group": "R-3m", "property": "spin–orbit splittings at the band edges", "method": {"name": "r²SCAN with spin–orbit coupling", "program": "dft", "known_error": "In our tests on 11 semiconductors with no atom heavier than tellurium, r²SCAN's split-off energies were typically 5% under the measured ones (in Carrier and Wei, arXiv:cond-mat/0403409), while its gaps are usually too narrow, and its spin splittings have had only one test against measurement (Sakano et al., arXiv:1205.3005)."}, "notes": ["The bands, and so the gap, were made self-consistent with spin–orbit coupling, with no atom moved.", "The crystal has an inversion, which with time reversal keeps every level twofold, so no band's spins are split.", "Coordinates of k are in the reciprocal axes of the conventional cell.", "The remaining notes are on the crystal's structure and ground state.", "In a wide-gap oxide of Ti, V, Nb, Ta, Mo or W, the gap in r²SCAN is typically 0 to 15% below the measured edge of absorption, by our tests.", "With spin–orbit coupling a gap in r²SCAN is usually too narrow, so it needn't be nearer the real one than the gap without."], "caution": "The crystal's structure or ground state is in some doubt; see the notes after the results.", "values": {"r²SCAN_gap_without_the_coupling_eV": 3.07, "r²SCAN_gap_with_the_coupling_eV": 2.89, "valence_top_at": "near k = (0.22, 0.39, 1)", "conduction_bottom_at": "Γ", "valence_spin_splitting_meV": 0, "valence_spin_splitting_coefficient_α_eV_Å": 0, "conduction_spin_splitting_meV": 0, "conduction_spin_splitting_coefficient_α_eV_Å": 0}, "structure": {"cell": {"a": 7.314, "c": 18.362}, "sites": [["Tl", "6c", 0, 0, 0.3396], ["Zr", "3a", 0, 0, 0], ["W", "9d", 0.5, 0, 0.5], ["O", "18h", 0.1212, 0.8788, 0.1837], ["O", "18h", 0.1337, 0.8663, 0.9335]], "relaxed_in": "r²SCAN", "starting_structure": "a calculated one from the Alexandria database"}, "ground_state": {"method": "r²SCAN", "program": "dft", "energy_above_hull_meV_per_atom": 28, "magnetic_order": "none"}, "notes_on_the_results": {"notes": ["Without the coupling, neither edge is a threefold level that lies clear of the other bands, so no split-off energy is given.", "The remaining notes are on the crystal's structure and ground state.", "Another structure of this formula, one built by analogy with a form of Tl₂ZrTe₃O₁₂, in space group C2, lies 25 meV per atom below the crystal."]}, "run_times": {"this_property": ["r²SCAN+SOC single point with band energies (18 atoms, 50 k-points, with a search for the band edges over many further k-points): 40 s on 16 vCPUs (Intel Xeon)."]}}